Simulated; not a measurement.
{"formula": "KAg2AsO4", "space_group": "I-42m", "property": "spin–orbit splittings at the band edges", "method": {"name": "r²SCAN with spin–orbit coupling", "program": "dft", "known_error": "In our tests on 11 semiconductors with no atom heavier than tellurium, r²SCAN's split-off energies were typically 5% under the measured ones (in Carrier and Wei, arXiv:cond-mat/0403409), while its gaps are usually too narrow, and its spin splittings have had only one test against measurement (Sakano et al., arXiv:1205.3005)."}, "notes": ["The bands, and so the gap, were made self-consistent with spin–orbit coupling, with no atom moved.", "Coordinates of k are in the reciprocal axes of the conventional cell.", "The remaining notes are on the crystal's structure and ground state.", "r²SCAN puts Cu's and Ag's filled d levels too high, so such a compound's gap is typically 0.8 to 1.5 eV too narrow, and can close."], "values": {"r²SCAN_gap_without_the_coupling_eV": 0.66, "r²SCAN_gap_with_the_coupling_eV": 0.64, "valence_top_at": "zone-boundary point k = (0, 0, 1)", "conduction_bottom_at": "Γ", "valence_spin_splitting_meV": 0, "valence_spin_splitting_coefficient_α_eV_Å": "under 0.05", "conduction_spin_splitting_meV": 0, "conduction_spin_splitting_coefficient_α_eV_Å": "under 0.05"}, "structure": {"cell": {"a": 5.936, "c": 6.942}, "sites": [["K", "2a", 0, 0, 0], ["Ag", "4d", 0, 0.5, 0.25], ["As", "2b", 0, 0, 0.5], ["O", "8i", 0.1668, 0.1668, 0.6394]], "relaxed_in": "r²SCAN", "starting_structure": "a measured one from the Crystallography Open Database"}, "ground_state": {"method": "r²SCAN", "program": "dft", "energy_above_hull_meV_per_atom": 0, "magnetic_order": "none"}, "notes_on_the_results": {"notes": ["Without the coupling, neither edge is a threefold level that lies clear of the other bands, so no split-off energy is given.", "Spins at the valence edge: the band's two branches lie within 1 meV of each other. Near the zone-boundary point k = (0, 0, 1) they have no splitting that is linear in k, or one with a coefficient under 0.05 eV Å.", "Spins at the conduction edge: the band's two branches lie within 1 meV of each other. Near Γ they have no splitting that is linear in k, or one with a coefficient under 0.05 eV Å."]}, "run_times": {"this_property": ["r²SCAN+SOC single point with band energies (8 atoms, 5×5×5 k-mesh, with a search for the band edges over many further k-points): 9 s on 16 vCPUs (AMD EPYC)."]}}